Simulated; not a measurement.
{"formula": "Ag2CuRhCl6", "space_group": "P1", "property": "refractive index and optical absorption", "method": {"name": "r²SCAN+rVV10 by independent particles, moved to HSE06's gap, without excitons, local fields, phonons or spin–orbit coupling", "program": "dft", "known_error": "In our tests on 54 crystals with direct gaps over 1.2 eV, it missed the refractive index measured below the gap by 3% on average, while Abbe numbers were about a quarter too high, and absorption near the edge was often only half the measured."}, "notes": ["The onsets share the error of HSE06's gap. In our tests on 13 compounds of Ru, Rh or Os without moments, to which it gave under 2.3 eV, HSE06's gap was always wider than the measured one, by 0.35 eV on average.", "Coordinates of k are in the reciprocal axes of the conventional cell.", "The remaining notes are on the crystal's structure and ground state.", "r²SCAN binds monovalent Cu in halides too weakly against divalent Cu and the metal, by 0.3 to 0.5 eV for each Cu atom in our tests against measurement. So it makes the real CuCl, CuBr and CuI unstable, and halides with less Cu too stable.", "r²SCAN+rVV10 puts Cu's and Ag's filled d levels too high, so such a compound's gap is typically 1 to 2 eV too narrow, and can close."], "caution": "The crystal's structure or ground state is in some doubt; see the notes after the results.", "values": {"refractive_index_at_long_wavelengths": 2.29, "electronic_permittivity": 5.25, "refractive_index_at_589_nm": 2.57, "refractive_index_at_589_nm_by_polarisation": {"at 30° from a": 2.45, "at 53° from b": 2.53, "at 37° from c": 2.71}, "birefringence_at_long_wavelengths": 0.123, "birefringence_at_589_nm": 0.259, "abbe_number": null, "onset_of_direct_absorption_at_1_per_μm_eV": 2.45, "onset_above_band_gap_eV": 0.23, "onset_of_direct_absorption_at_10_per_μm_eV": 2.57, "direct_absorption_at_589_nm_per_μm": 0, "efficiency_of_an_ideal_solar_cell_0.5_μm_thick_by_direct_absorption_percent": 11.9}, "structure": {"cell": {"a": 6.067, "b": 6.685, "c": 6.545, "alpha": 119.86, "beta": 102.94, "gamma": 101.33}, "sites": [["Ag", "1a", 0, 0, 0], ["Ag", "1a", 0.271, 0.7807, 0.452], ["Cu", "1a", 0.5025, 0.1895, 0.1914], ["Rh", "1a", 0.2007, 0.4166, 0.7517], ["Cl", "1a", -0.0555, 0.0317, 0.625], ["Cl", "1a", -0.0536, 0.3656, 0.3835], ["Cl", "1a", -0.0219, 0.6105, 0.982], ["Cl", "1a", 0.4294, 0.2152, 0.5263], ["Cl", "1a", 0.458, 0.4801, 0.1248], ["Cl", "1a", 0.4652, 0.8059, 0.8689]], "relaxed_in": "r²SCAN+rVV10", "starting_structure": "a calculated one from the Alexandria database"}, "ground_state": {"method": "r²SCAN+rVV10", "program": "dft", "energy_above_hull_meV_per_atom": 10, "magnetic_order": "none"}, "notes_on_the_results": {"notes": ["Every transition is moved up by 1.20 eV, which makes the least direct gap 2.45 eV, as in HSE06. The band gap in HSE06 is 2.22 eV, and without phonons nothing is absorbed between the two.", "The transition across r²SCAN+rVV10's least direct gap, at a point near k = (0.33, 0.55, −0.35), is weak: its Kane energy 2|p|²/m is 0.15 eV, as a mean over polarisations. No transition at that point up to 3.0 eV higher has a mean Kane energy of 1 eV.", "The polarisations' onsets lie close together: their spread, from where one reaches 1 per μm to where all do, is 0.08 eV.", "Up to 9 eV, the mean ε₂, smoothed by 0.1 eV, has peaks of 6.0 at 3.1 eV, 4.3 at 6.2 eV and 3.5 at 7.6 eV.", "The mean index rises by 0.5225 from 656 to 486 nm, for an Abbe number of 3.0, which doesn't count, since the crystal absorbs at or near those wavelengths.", "Sunlight (AM1.5G) offers 10.3 mA/cm² above the band gap of 2.22 eV, of which a film 500 nm thick on a mirror, with no reflection at its front, absorbs 6.8 by direct transitions. With only the radiative loss of a perfect absorber with that gap, a film's efficiency would be 11.9%.", "The remaining notes are on the crystal's structure and ground state.", "The crystal's relaxation moved far from the starting structure.", "The crystal's strongest bonds, judged by their lengths, formed layers before its relaxation, and now form a three-dimensional network."]}, "run_times": {"this_property": ["HSE06 single point with band energies (10 atoms, 80 k-points, bands at 7 k-points): 62 s on 16 vCPUs (Intel Xeon).", "r²SCAN+rVV10 single point with independent-particle optics (10 atoms, 100 k-points, 104 bands, k·p interpolation between the k-points): 33 s on 16 vCPUs (Intel Xeon).", "r²SCAN+rVV10 single point with independent-particle optics (10 atoms, 100 k-points, 1 k-point for the optics, 20 empty bands): 30 s on 16 vCPUs (Intel Xeon).", "Together these used 33 vCPU-minutes."]}}